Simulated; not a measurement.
{"formula": "CaPt2Si", "space_group": "P6_222", "property": "relaxed structure and formation energy", "method": {"name": "r²SCAN", "program": "our DFT code", "known_error": "On alloys and other crystals with few anions or none in our tests, it missed measured formation enthalpies by 0.05 eV per atom and volumes by 1.5% on average. Its competing phases and elements may have used any of our builds. Put on one zero, their energies agreed within 0.13 meV per atom in nine of ten, but about one magnetic run in fifty ended in another state."}, "notes": ["A learned potential took the relaxation's first steps, and DFT finished it. No distortion of lower symmetry was looked for, except any that an order of spins or orbitals brings, so the crystal may be unstable against one.", "The values with spin–orbit coupling rest on a further run, with no atom moved. All the others leave it out. In our tests on six compounds, our DFT code and VASP differed by 0.01 eV per atom on average in the coupling's effect on the formation energy.", "The hull is built from a list of measured and predicted phases of these elements, in the same method. Most of those were relaxed by a learned potential and then loosely by DFT, which in a few left the potential's cell as it was.", "In our tests the cohesive energies of 22 transition metals missed by 0.4 eV per atom on average, and a compound carries its elements' errors in proportion.", "The states at the Fermi level are averaged over about 0.1 eV.", "The formation energy is relative to fcc Ca, fcc Pt and diamond Si."], "structure": {"cell": {"a": 6.084, "c": 7.22}, "sites": [["Ca", "3c", 0.5, 0, 0], ["Pt", "6i", 0.1297, 0.2594, 0], ["Si", "3d", 0.5, 0, 0.5]], "relaxed_in": "r²SCAN", "before_relaxation": {"source": "a calculated one, made by putting other elements into a structure from the Materials Project or the Crystallography Open Database and relaxing it with the learned potential PET-OMat", "space_group": "P6_222", "cell": {"a": 6.188, "c": 7.123}, "sites": [["Ca", "3c", 0.5, 0, 0], ["Pt", "6i", 0.1294, 0.2588, 0], ["Si", "3d", 0.5, 0, 0.5]]}}, "values": {"formation_energy_eV_per_atom": -1.07, "energy_above_hull_meV_per_atom": 12, "cohesive_energy_eV_per_atom": 5.6, "band_gap_eV": 0.0, "states_at_fermi_level_per_eV_per_atom": 0.38, "unenhanced_sommerfeld_coefficient_mJ_per_K2_per_mol_of_atoms": 0.89, "density_g_per_cm3": 9.86, "volume_Å3_per_atom": 19.29, "magnetic_order": "none", "formation_energy_with_spin_orbit_eV_per_atom": -1.043, "band_gap_with_spin_orbit_eV": 0.0, "states_at_fermi_level_with_spin_orbit_per_eV_per_atom": 0.37, "dimensions_of_bonding": 3, "is_polar": false, "nearest_neighbours_Å": {"Pt–Si": 2.32, "Ca–Pt": 3.12}, "neighbours": {"Ca": "8 Pt (4 at 3.12 and 4 at 3.34 Å), 6 Si (4 at 3.27 and 2 at 3.61 Å) and 4 Ca at 3.88 Å", "Pt": "2 Si at 2.32 Å (114° apart), 3 Pt (1 at 2.73 and 2 at 2.77 Å) and 4 Ca (2 at 3.12 and 2 at 3.34 Å)", "Si": "4 Pt at 2.32 Å and 4 Ca at 3.27 Å [2 more Ca at 3.61 Å]"}, "shortest_distances_of_other_pairs_Å": {"Si–Si": 3.88}, "lowest_mixture_of_other_formulas": [{"formula": "CaPt3Si", "space_group": "I4mm", "share_of_atoms": 0.556, "formation_energy_eV_per_atom": -1.016, "structure_is_by_analogy": true}, {"formula": "Ca4Pt4Si3", "space_group": "C2/c", "share_of_atoms": 0.306, "formation_energy_eV_per_atom": -1.095, "structure_is_by_analogy": true}, {"formula": "CaPt2Si2", "space_group": "P4/nmm", "share_of_atoms": 0.139, "formation_energy_eV_per_atom": -1.013, "structure_is_by_analogy": true}], "energy_above_that_mixture_meV_per_atom": -30}, "notes_on_the_results": {"notes": ["The crystal lies 12 meV per atom above another structure of this formula, one from our own calculations in space group Cmcm. That structure has a formation energy of −1.082 eV per atom and 18.8 Å³ per atom, and is listed with 8 atoms in its primitive cell. On its own mesh of k-points, that structure's gap is zero in r²SCAN.", "No lower state came from starting with parallel spins."]}, "run_times": {"relaxation_and_ground_state": ["Our DFT code, r²SCAN single point, 5 runs (12 atoms): from 8 s (180 k-points, light settings) to 36 s (180 k-points, spin-polarised, light settings) on 4 vCPUs, summing to 1.8 min.", "Our DFT code, r²SCAN relaxation (12 atoms, 6×6×6 k-mesh, 6 steps): 28 s on 4 vCPUs (Intel Xeon 6975P-C).", "Our DFT code, r²SCAN single point with band energies (12 atoms, 294 k-points, bands at 104 k-points): 36 s on 4 vCPUs (Intel Xeon 6975P-C).", "Our DFT code, r²SCAN single point with density of states (12 atoms, 100 k-points, 800-point k-mesh for the density of states): 17 s on 4 vCPUs (Intel Xeon 6975P-C).", "Our DFT code, r²SCAN+SOC single point with density of states (12 atoms, 100 k-points, 800-point k-mesh for the density of states): 1.9 min on 4 vCPUs (Intel Xeon Platinum 8488C).", "Together these used 20 vCPU-minutes."]}}